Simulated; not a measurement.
{"formula": "CuSbOSe", "space_group": "Aem2", "property": "surface energy and band edges", "of": {"face": "(0 1 1)", "terminations": ["O (out of CuO), with Sb at 0.40 Å beneath it as cut", "Cu (out of CuO), with Se at 0.13 Å beneath it as cut"]}, "method": {"name": "r²SCAN on a slab", "program": "dft"}, "notes": ["The cut shares one plane's atoms unevenly between the two sides, and a face that ends in a whole plane can have very different values.", "The slab's two sides differ, so its energy and stress are their means, and any pair of numbers is in the order of the terminations.", "The slab is bare and stoichiometric. A learned potential (PET-OMat) chose its cut.", "The values leave out spin–orbit coupling.", "The remaining notes are on the crystal's structure and ground state.", "r²SCAN puts Cu's and Ag's filled d levels too high, so such a compound's gap is typically 0.6 to 1.1 eV too narrow, and can close."], "caution": "Some of these results are doubtful; see the notes after them.", "values": {"mean_surface_energy_J_per_m2": null, "ionisation_energy_eV": null, "electron_affinity_eV": null}, "structure": {"cell": {"a": 8.858, "b": 5.559, "c": 5.834}, "sites": [["Cu", "4a", 0, 0, 0], ["Sb", "4c", 0.3662, 0.25, 0.1527], ["O", "4b", 0.5, 0, 0.5019], ["Se", "4c", 0.1693, 0.25, 0.7833]], "relaxed_in": "r²SCAN", "starting_structure": "a calculated one from the Open Quantum Materials Database", "slab": {"atoms": 40, "thickness_A": 20.1, "surface_cell": {"a": 4.03, "b": 8.86, "gamma": 90.0}}}, "ground_state": {"method": "r²SCAN", "program": "dft", "energy_above_hull_meV_per_atom": 73, "magnetic_order": "none"}, "notes_on_the_results": {"notes": ["As cut, the slab has an electric field inside, from a polar cut or from charge that passes between its sides, and it wasn't relaxed. Another termination of this face needn't have one. Such a field tilts a slab's levels, and makes its energy depend on its thickness. So its figures are unreliable, and none is given as a value.", "The cut breaks 5.6 Cu–Se (2.40 to 2.63 Å) and 2.8 Sb–O (2.03 Å) bonds per nm², besides 5.6 Cu–Cu (2.78 to 2.92 Å), 5.6 Sb–Se (3.37 Å) and 2.8 Sb–O (2.74 Å) contacts, for the two new faces together."], "on_the_method": {"known_error": "None applies, since it gives no value."}}, "run_times": {"this_property": ["The learned potential PET-OMat, first guess at the structure, which DFT may not use (8 atoms): 11 s on 4 vCPUs (AMD EPYC).", "The learned potential PET-OMat, screening and relaxations of candidate slabs, 6 runs (at most 128 atoms): from 76 s (1 face) to 6.5 min (12 faces) on 16 vCPUs, summing to 17 min.", "r²SCAN single point, 26 runs: from 18 s (16 atoms, 144 k-points) to 8.9 min (80 atoms, 42 k-points, cell with vacuum) on 16 vCPUs, summing to 53 min.", "r²SCAN single point, 8 runs: from 20 s (8 atoms, 225 k-points) to 68 s (16 atoms, 120 k-points) on 4 vCPUs (Intel Xeon), summing to 4.5 min.", "r²SCAN relaxation in a fixed cell, 2 runs (12 k-points, cell with vacuum): 47 s (40 atoms, 9 steps) and 1.9 min (64 atoms, 7 steps) on 16 vCPUs.", "r²SCAN single point with band energies (64 atoms, 15 k-points, bands at 18 k-points, cell with vacuum): 2.2 min on 16 vCPUs (AMD EPYC).", "r²SCAN single point with band energies, 2 runs (8 atoms, bands at 1 k-point): 11 s (128 k-points) and 12 s (147 k-points) on 4 vCPUs (Intel Xeon).", "HSE06 single point with band energies (8 atoms, 147 k-points, bands at 4 k-points): 53 s on 16 vCPUs (AMD EPYC).", "HSE06 single point (40 atoms, 6 k-points, cell with vacuum): 94 s on 16 vCPUs (AMD EPYC).", "Together these used 21 vCPU-hours.", "These runs were for 9 cuts of its faces together."]}}